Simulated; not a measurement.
{"formula": "CsK2AlF6", "space_group": "P2_1/c", "property": "relaxed structure and formation energy", "method": {"name": "r²SCAN", "program": "dft", "known_error": "On oxides and halides in our tests, it missed measured formation enthalpies by 0.07 eV per atom and volumes by 1% on average. Its competing phases and elements may have used any of our builds. Put on one zero, their energies agreed within 0.13 meV per atom in nine of ten, but about one magnetic run in fifty ended in another state."}, "notes": ["The hull is built from a list of measured and predicted phases of these elements, in the same method. Most of those were relaxed by a learned potential and then loosely by DFT, which in a few left the potential's cell as it was.", "A label such as F1 counts that element's sites, in the structure's order.", "The formation energy is relative to bcc Cs, bcc K, fcc Al and F₂ molecules.", "The gap of a halide in r²SCAN is typically 25 to 35% too narrow, by our tests."], "values": {"formation_energy_eV_per_atom": -3.398, "energy_above_hull_meV_per_atom": 50, "cohesive_energy_eV_per_atom": 4.52, "band_gap_eV": 7.05, "gap_is_direct": false, "least_direct_gap_eV": 7.09, "density_g_per_cm3": 3.38, "volume_Å3_per_atom": 17.31, "magnetic_order": "none", "dimensions_of_bonding": 3, "is_polar": false, "nearest_neighbours_Å": {"Al–F": 1.81, "K–F": 2.6, "Cs–F": 2.8}, "neighbours": {"Cs": "8 F at 2.80 to 3.48 Å [2 more F at 3.71 Å]", "K": "6 F at 2.60 to 2.71 Å [1 more F at 3.44 Å]", "Al": "6 F (2 at 1.81, 2 at 1.82 and 2 at 1.83 Å) [AlF₆ octahedron]", "F1": "1 Al at 1.81 Å, 2 K at 2.64 and 2.71 Å and 1 Cs at 2.80 Å", "F2": "1 Al at 1.83 Å, 2 K at 2.61 and 2.68 Å and 2 Cs at 3.27 and 3.48 Å", "F3": "1 Al at 1.82 Å, 2 K at 2.60 and 2.63 Å and 1 Cs at 3.03 Å"}, "shortest_distances_of_other_pairs_Å": {"K–Al": 3.62, "Cs–K": 3.75, "K–K": 3.91}, "lowest_mixture_of_other_formulas": [{"formula": "K3AlF6", "space_group": "I4/m", "share_of_atoms": 0.5, "formation_energy_eV_per_atom": -3.439, "structure_is_from": "the Materials Project"}, {"formula": "Cs2KAlF6", "space_group": "Fm-3m", "share_of_atoms": 0.5, "formation_energy_eV_per_atom": -3.459, "structure_is_from": "the Materials Project"}], "energy_above_that_mixture_meV_per_atom": 50}, "structure": {"cell": {"a": 6.111, "b": 6.649, "c": 10.4, "beta": 125}, "sites": [["Cs", "2a", 0, 0, 0], ["K", "4e", 0.2227, 0.0187, 0.729], ["Al", "2d", 0.5, 0, 0.5], ["F", "4e", 0.2398, 0.1478, 0.488], ["F", "4e", 0.2479, 0.6886, 0.8721], ["F", "4e", 0.4449, 0.1305, 0.3295]], "relaxed_in": "r²SCAN", "before_relaxation": {"source": "a calculated one from the Alexandria database", "space_group": "P2_1/c", "cell": {"a": 6.165, "b": 6.674, "c": 10.728, "beta": 124.25}, "sites": [["Cs", "2a", 0, 0, 0], ["K", "4e", 0.2215, 0.0273, 0.7287], ["Al", "2d", 0.5, 0, 0.5], ["F", "4e", 0.23, 0.1441, 0.482], ["F", "4e", 0.2663, 0.7091, 0.8939], ["F", "4e", 0.4268, 0.1091, 0.3216]]}}, "notes_on_the_results": {"notes": ["DFT reaches this structure both by itself and after a learned potential has taken the relaxation's first steps. No distortion of lower symmetry was looked for, except any that an order of spins or orbitals brings, so the crystal may be unstable against one.", "Another structure of this formula, one from the Materials Project in space group Fm-3m, lies 87 meV per atom above the crystal.", "No moments survive from a start with parallel spins.", "The band gap is indirect, from the zone-boundary point k = (0.5, 0, 0) to Γ. The least direct gap lies at Γ. Here k is in the reciprocal axes of the conventional cell."]}, "run_times": {"relaxation_and_ground_state": ["The learned potential PET-MAD, first guess at the structure, which DFT may not use (20 atoms): 19 s on 4 vCPUs (AMD EPYC).", "r²SCAN single point, 2 runs (20 atoms, spin-polarised): 28 s (24 k-points) and 37 s (36 k-points) on 4 vCPUs (Intel Xeon).", "r²SCAN single point (20 atoms, 120 k-points): 11 s on 16 vCPUs (Intel Xeon).", "r²SCAN relaxation, 2 runs (20 atoms, 6 steps): 9 s (24 k-points) and 10 s (36 k-points) on 16 vCPUs (Intel Xeon).", "r²SCAN single point with band energies, 2 runs (20 atoms, 36 k-points): 9 s (bands at 25 k-points) and 15 s (bands at 74 k-points) on 16 vCPUs (Intel Xeon).", "Together these used 20 vCPU-minutes."]}}